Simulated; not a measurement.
{"formula": "MnTeO3", "space_group": "Pnma", "property": "orbital make-up of the electronic states", "method": {"name": "r²SCAN+U (U = 1.7 eV on Mn), with Löwdin's projections of the states", "program": "our DFT code", "known_error": "In our tests on eleven compounds of Cr to Ni, VASP's U, which acts on other orbitals than our DFT code's, gave the d states 1 to 9 points more of the valence edge, in one made the lowest empty state another band's, and moved the d states' centre up by up to 0.4 eV and the anion's p down by up to 0.6 in the five where those were compared, while another choice of orbitals often changes a share by 10 to 60% of itself."}, "notes": ["Our DFT code projects the states on free atoms' orbitals, made orthogonal by Löwdin's method, and our own script averages over energy, so counts and shares are approximate.", "A shell's centre is the mean energy of the middle 80% of its filled states, over all its element's atoms, and its marks are the means around their 10% and 90% points. Its count includes its share of the bonds, so a formally empty shell has one too.", "What a shell has below the lowest energy that is counted, as in the 2s bands of N, O and F, is left out, so its count can be short.", "Energies are from the valence-band top, and states are counted down to −12 eV, or −17 for Te 5s. A shell may have gaps between its marks, so its centre is a mean and needn't be a level. Weight in a distant band can pull a mark far out, and the centre too.", "The U lowers the filled states of the shell that it acts on and raises the empty ones, so these figures depend on its size.", "The shares of the highest filled and the lowest empty state are means over any states that are degenerate with them. Those within 0.3 eV can differ, since a flatter band nearby can outweigh that state.", "The rest of the states lies in shells that aren't named, such as most elements' outer s, or in no orbital, as between the atoms. Most metals' empty p shells aren't projected on, so their neighbours' counts and shares take in part of that weight.", "These states are calculated without spin–orbit coupling, which would split Te 5p.", "The remaining notes are on the crystal's structure and ground state.", "In our tests on oxides of divalent Mn or Ni, the gap in r²SCAN with a U was mostly too narrow, by up to 1.8 eV.", "r²SCAN+U can choose the wrong magnetic order, or give one to a crystal that really has none."], "caution": "The crystal's structure or ground state is in some doubt; see the notes after the results.", "structure": {"cell": {"a": 6.166, "b": 7.805, "c": 5.461}, "sites": [["Mn", "4a", 0, 0, 0], ["Te", "4c", 0.0051, 0.25, 0.4862], ["O", "4c", 0.4387, 0.25, 0.6748], ["O", "8d", 0.1793, 0.5711, 0.634]], "relaxed_in": "r²SCAN+U (U = 1.7 eV on Mn)", "starting_structure": "a calculated one from the Materials Cloud three-dimensional crystals database, as copied in the data set Massive Atomic Diversity"}, "values": {"filled_shells": {"Mn 3d": {"electrons_per_atom": 5.2, "centre_eV": -2.49, "lower_mark_eV": -4.7, "upper_mark_eV": -0.5}, "Te 5s": {"electrons_per_atom": 1.4, "centre_eV": -8.54, "lower_mark_eV": -10.8, "upper_mark_eV": -1.2}, "Te 5p": {"electrons_per_atom": 1.9, "centre_eV": -4.99, "lower_mark_eV": -6.3, "upper_mark_eV": -1.5}, "O 2p": {"electrons_per_atom": 5.1, "centre_eV": -3.57, "lower_mark_eV": -6.4, "upper_mark_eV": -1.2}}, "shares_within_0.3_eV_of_the_valence_band_top_percent": {"O 2p": 44, "Mn 3d": 42, "Te 5p": 6, "Te 5s": 4, "the rest": 5}, "shares_within_0.3_eV_of_the_conduction_band_bottom_percent": {"Te 5p": 48, "O 2p": 17, "Mn 3d": 13, "Te 5s": 1, "the rest": 21}, "shares_of_the_highest_filled_state_percent": {"O 2p": 49, "Mn 3d": 39, "Te 5p": 4, "Te 5s": 4, "the rest": 4}, "shares_of_the_lowest_empty_state_percent": {"Te 5p": 49, "Mn 3d": 15, "O 2p": 15, "the rest": 20}}, "ground_state": {"method": "r²SCAN+U", "program": "our DFT code", "energy_above_hull_meV_per_atom": 38, "magnetic_order": "antiferromagnetic"}, "notes_on_the_results": {"notes": ["The remaining notes are on the crystal's structure and ground state.", "Learned potentials relaxed some other structures of this formula and put them higher, and DFT didn't calculate them, so one may still be lower."]}, "run_times": {"this_property": ["Our DFT code, r²SCAN+U single point with density of states (20 atoms, 80 k-points, 630-point k-mesh for the density of states, spin-polarised): 74 s on 16 vCPUs (AMD EPYC)."]}}